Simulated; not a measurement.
{"subject": "Diffusion of one Co adatom on one layer of pseudomorphic Cu on Co(0001)", "series": ["Adatoms on one layer of pseudomorphic Cu on Co(0001), in which the adatom changes", "Co adatoms on Co(0001), with a pseudomorphic cap beneath them, in which the cap changes"], "substrate": "The cell has Co₄₈Cu₁₆ and one adatom, in 10.06 × 10.06 Å at 60°, and is 22.0 Å high. It was cut from the hcp crystal (a = 2.516 Å in RPBE, and r²SCAN+rVV10's c/a of 1.626), with close-packed rows along x, and its lowest 32 atoms are held. The added element's arrangement is a chosen model, begun on the sites that continue the metal's own stacking, and wasn't compared with others, such as mixed, clustered or misfitted ones. In RPBE the slab's moments of over 0.3 μB are all parallel. The clean slab was relaxed in each semilocal method, also from one random shake, which found nothing lower by over 0.02 eV. No other reconstruction was tried, whatever the real face does.", "method": {"RPBE": "Plane-wave PAW in the DFT code, with a cutoff of 420 eV (the middle of a smooth one), 3 × 3 k-points centred on Γ, Gaussian smearing of 0.15 eV extrapolated to zero, and a dipole correction. Spin is collinear, with a free moment. Each site and saddle is converged to 0.03 eV/Å on DFT's own forces, and each saddle's DFT curvature along its path is negative or nearly zero, unless a doubt says otherwise. Forces had an SCF tolerance of 1e-6 eV an atom, which is looser than the default. Each energy had the default, and the program's search for lower electronic states. In a magnetic slab that search keeps the order of the slab's moments.", "r²SCAN+rVV10": "Converged in the same way at its own lattice constant (-2.1%), with a cutoff of 510 eV. Its points began at RPBE's, and it had no search of its own for other sites or paths.", "search": "The learned potential PET-OMat-S v1.0.0, corrected to this case's 9 RPBE points, proposed the structures. From 6 unlike places it found 2 sites and traced 1 path between sites, and 4 exchanges with one surface atom, of which DFT followed the lowest if it came within about 0.6 eV of the hops. Every energy here is DFT's, but which sites a saddle joins, and the stability of each point in other directions, rest on that corrected potential. An exchange that DFT didn't follow can still end far below the adatom's lowest site.", "left_out": "The energies have no zero-point or thermal part, and no spin–orbit coupling. The cell is neutral, and the surface has no defects but those named."}, "known_errors": ["No measurement on a strained, capped, alloyed or partly covered metal was compared. Against 87 measured barriers on flat faces, mostly of metals, r²SCAN+rVV10's median error is 26% (0.08 eV), more often too high than too low, which misses our mark of 20%. Between cases that share an adatom or a substrate and differ by over 0.1 eV, it has the right order in 169 of 186 pairs, with a mean error of 47% of the mean difference. The measurements have errors too, and those of different laboratories sometimes differ severalfold. On the 67 that all three have, the median errors are 25% in r²SCAN+rVV10, 26% in PBEsol and 19% in RPBE.", "Against 26 measured adsorption energies of metal atoms, nearly all on metals, r²SCAN+rVV10's median error is 26% (0.53 eV; always guessing the measured median gives 15%), and it binds too strongly in 21. That misses our mark of 10%.", "A harder search from other starts, begun on another potential, was made for 24 random cases of this sort. It changed none of 31 barriers by over 0.03 eV, and 2 more had a value in only one of the searches. Rearranged structures are only met by chance, and it met one over 0.1 eV below the usual search's lowest in 1 of those cases. In one its lowest site was 1.6 eV (20%) higher.", "In 15 random cases on flat metals, two more layers with a finer k-mesh and more vacuum changed barriers by a mean of 0.01 eV (2% of their mean size) and at most 0.03 eV, and adsorption energies by a mean of 0.04 eV (1% or less of their mean size) and at most 0.14 eV. In 1 case the larger cell gave no barrier. In one more the two cells' lowest sites were unlike structures, 2.8 eV apart.", "In 11 random cases on flat metals, a wider cell changed barriers by a mean of 0.01 eV (3% of their mean size) and at most 0.07 eV, and adsorption energies by a mean of 0.04 eV (1% of their mean size) and at most 0.11 eV. In one more the two cells' lowest sites were unlike structures, 1.1 eV apart."], "meanings": "An adsorption energy is from the clean slab and the free atom, and is negative where the atom binds. A barrier for hopping is the highest saddle on the lowest route that was found from the adatom's lowest site to a copy of it, less that site's energy. A structure counts as rearranged, and not as a site, if an atom of the slab has left its place, or if the adatom lies over 2 Å below where it would touch the slab from above (by covalent radii).", "energies_eV": {"barrier for hopping, in the easiest direction": {"RPBE": 0.03, "r²SCAN+rVV10": 0.017}, "adsorption energy": {"RPBE": -2.49, "r²SCAN+rVV10": -3.273}}, "rates_per_second": {"about": "At 25, 100, 250 and 400 °C, for crossing one copy of that saddle from the site that its barrier counts from, by transition-state theory with no tunnelling or recrossing. Every method takes RPBE's prefactors, which treat the adatom alone, on a held slab, as a quantum harmonic oscillator. The prefactors haven't been checked against measurements, and an error of 0.1 eV in a barrier changes a rate 49-fold at 25 °C and 5.6-fold at 400 °C.", "hopping, in the easiest direction": {"prefactor": "1.8e12, 1.8e12, 1.8e12, 1.8e12 (from vibrations of 2.4, 2.5 and 5.5 THz at the site, and 3.3 and 5.5 THz across the saddle)", "RPBE": "5.7e11, 7.2e11, 9.4e11, 1.1e12", "r²SCAN+rVV10": "9.5e11, 1.1e12, 1.3e12, 1.4e12"}}, "routes_in_RPBE": {"barrier for hopping, in the easiest direction": "Routes of this height span the whole plane. On the corrected potential one of them has 2 moves, of 1.5 and 1.4 Å, and advances by (1.3, 2.2) Å."}, "sites_and_saddles_in_RPBE": {"lowest site": {"place": "an fcc hollow (above no atom of the second layer)", "nearest_neighbours_A": "1 Cu at 2.41, 2 Cu at 2.42", "height_over_the_clean_slab's_outermost_atom_A": 1.89, "most_displaced_atom_of_the_slab": "Cu, by 0.05 Å", "adatom's_Bader_charge_e": 0.2, "adatom's_Hirshfeld_moment_muB_along_the_top_layer's": 2.1, "change_in_the_work_function_eV": -0.54, "atoms_around_the_adatom_A": "Co 0.00 0.00 0.00; Cu -1.26 0.73 -1.92; Cu 0.02 -1.49 -1.91; Cu 1.30 0.73 -1.91; Cu -2.49 -1.46 -1.84; Cu 0.02 2.88 -1.84; Cu 2.53 -1.46 -1.84"}, "saddle of the hop": {"energy_over_the_lowest_site_eV": 0.03, "place": "a bridge", "nearest_neighbours_A": "2 Cu at 2.36, 2 Cu at 2.76", "height_over_the_clean_slab's_outermost_atom_A": 1.87, "most_displaced_atom_of_the_slab": "Cu, by 0.13 Å", "adatom's_Bader_charge_e": 0.19, "adatom's_Hirshfeld_moment_muB_along_the_top_layer's": 2.12, "change_in_the_work_function_eV": -0.52, "adatom's_rough_share_of_the_motion_along_the_path": 0.99, "atoms_around_the_adatom_A": "Co 0.00 0.00 0.00; Cu 1.32 0.00 -1.96; Cu -1.32 0.00 -1.96; Cu 0.00 2.13 -1.75; Cu 0.00 -2.13 -1.76; Cu 2.52 -2.19 -1.85; Cu -2.53 -2.19 -1.85; Cu 2.53 2.19 -1.85; Cu -2.53 2.19 -1.85; Co 0.00 0.73 -4.05"}, "other site 1": {"energy_over_the_lowest_site_eV": 0.006, "place": "an hcp hollow (above an atom of the second layer)", "nearest_neighbours_A": "2 Cu at 2.41, 1 Cu at 2.42", "height_over_the_clean_slab's_outermost_atom_A": 1.89, "most_displaced_atom_of_the_slab": "Cu, by 0.05 Å", "adatom's_Bader_charge_e": 0.2, "adatom's_Hirshfeld_moment_muB_along_the_top_layer's": 2.09, "change_in_the_work_function_eV": -0.53, "atoms_around_the_adatom_A": "Co 0.00 0.00 0.00; Cu -1.26 -0.75 -1.91; Cu 0.02 1.47 -1.91; Cu 1.30 -0.75 -1.90; Cu -2.49 1.44 -1.84; Cu 0.02 -2.90 -1.84; Cu 2.53 1.44 -1.84; Co 0.02 -0.01 -4.06"}}, "clean_surface": {"work_function_eV": {"RPBE": 4.74, "r²SCAN+rVV10": 5.11}, "top_layer's_d_band_centre_from_the_Fermi_level_eV": {"RPBE": {"Cu": -2.39}}, "largest_Hirshfeld_moment_of_an_atom_muB": {"RPBE": 1.82, "r²SCAN+rVV10": 1.88}}, "free_atom": {"moment_muB": {"RPBE": 3.0, "r²SCAN+rVV10": 3.0}}, "run_times": ["r²SCAN+rVV10 relaxation of a bulk metal in the DFT code (2 atoms): 14 s on 8 vCPUs (AMD EPYC).", "r²SCAN+rVV10 relaxation of a clean slab (64 atoms): 327 s on 16 vCPUs (AMD EPYC).", "RPBE relaxation of a bulk metal in the DFT code (2 atoms): 13 s on 8 vCPUs (AMD EPYC).", "RPBE relaxation of a clean slab, 2 runs (64 atoms): 25 to 167 s each on 16 vCPUs (AMD EPYC).", "search for sites and paths on the learned potential PET-OMat-S v1.0.0 (65 atoms): 118 s on 8 vCPUs (AMD EPYC).", "RPBE single points that steer the search in the DFT code, 3 runs (65 atoms): 100 to 499 s each on 16 vCPUs (AMD EPYC, Intel Xeon).", "search for sites and paths on the learned potential PET-OMat-S v1.0.0, corrected to the DFT points so far, 2 runs (65 atoms): 135 to 200 s each on 8 vCPUs (AMD EPYC).", "RPBE points that settle a minimum, and its search for lower states, in the DFT code, 2 runs (65 atoms): 494 to 666 s each on 16 vCPUs (Intel Xeon).", "RPBE points that settle a saddle, and its search for lower states, in the DFT code (65 atoms): 802 s on 16 vCPUs (AMD EPYC).", "RPBE single point of a clean slab, with the search for lower states, in the DFT code (64 atoms): 338 s on 16 vCPUs (AMD EPYC).", "RPBE states of a free atom in the DFT code (1 atoms): 30 s on 8 vCPUs (AMD EPYC).", "RPBE single points for the adatom's vibrations in the DFT code, 2 runs (65 atoms): 576 to 904 s each on 16 vCPUs (AMD EPYC, Intel Xeon).", "r²SCAN+rVV10 single point of a clean slab, with the search for lower states, in the DFT code (64 atoms): 433 s on 16 vCPUs (Intel Xeon).", "r²SCAN+rVV10 states of a free atom in the DFT code (1 atoms): 152 s on 8 vCPUs (AMD EPYC).", "r²SCAN+rVV10 points that settle a minimum, and its search for lower states, in the DFT code, 2 runs (65 atoms): 1,419 to 2,076 s each on 16 vCPUs (Intel Xeon).", "r²SCAN+rVV10 points that settle a saddle, and its search for lower states, in the DFT code (65 atoms): 2,438 s on 16 vCPUs (AMD EPYC 9755)."]}